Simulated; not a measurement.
{"formula": "Fe8N", "space_group": "I4/mmm", "property": "surface energy and work function", "of": {"face": "(1 0 1)", "terminations": ["N, with 3 Fe at 1.02 Å beneath it as cut", "3 Fe, with Fe at 0.23 Å beneath it as cut"]}, "method": {"name": "r²SCAN on a slab", "program": "dft", "known_error": "In our r²SCAN tests on four faces of Fe and Ni, work functions were 0.25 to 1.0 eV too low, and Fe's mean surface energy matched measurement; other magnets' are untested."}, "notes": ["The slab was started in the crystal's magnetic order, and no other was tried at the face.", "The surface stress is rough: in our test on one face of a metal, it went from 0.8 to 1.9 N/m with the mesh and the thickness.", "The moments are sizes, for each element's outermost atoms, however deep those lie. Each is within a sphere whose radius is about 0.4 of its atom's shortest bond, so a change in that bond at the face changes the value by that alone.", "The cut breaks 49.9 Fe–Fe (2.54 to 2.88 Å) and 12.5 Fe–N (1.84 to 1.95 Å) bonds per nm², for the two new faces together.", "The slab's two sides differ, so its energy and stress are their means, and any pair of numbers is in the order of the terminations.", "The slab is bare and stoichiometric. A learned potential (PET-OMat) chose its cut and starting positions, from which r²SCAN relaxed it, with its middle held. A reconstruction may have been missed, and no other thickness was tried.", "The remaining notes are on the crystal's structure and ground state.", "r²SCAN can give a metal moments that are too large, or that the real one lacks, and can choose the wrong order."], "structure": {"cell": {"a": 5.72, "c": 6.173}, "sites": [["Fe", "4d", 0, 0.5, 0.25], ["Fe", "4e", 0, 0, 0.2985], ["Fe", "8h", 0.2409, 0.2409, 0], ["N", "2a", 0, 0, 0]], "relaxed_in": "r²SCAN", "starting_structure": "a calculated one from the Materials Project", "slab": {"atoms": 27, "thickness_A": 12.6, "surface_cell": {"a": 5.09, "b": 5.09, "gamma": 68.4}}}, "values": {"mean_surface_energy_J_per_m2": 2.41, "work_function_eV": [5.4, 4.74], "mean_tensile_surface_stress_averaged_over_directions_N_per_m": 2.0, "outer_atoms_move_out_from_slab_middle_A": [{"N": -0.1}, {"Fe": -0.09}], "moment_within_spheres_of_topmost_atoms_μB": [{"Fe": {"least": 2.36, "greatest": 3.13}}, {"Fe": 3.01}], "their_moment_within_spheres_in_the_crystal_μB": [{"Fe": {"least": 2.56, "greatest": 3.02}}, {"Fe": {"least": 2.56, "greatest": 3.02}}]}, "ground_state": {"method": "r²SCAN", "program": "dft", "energy_above_hull_meV_per_atom": 0, "magnetic_order": "ferromagnetic"}, "notes_on_the_results": {"notes": ["Another cut of this face gives 2.41 J/m²."]}, "run_times": {"this_property": ["The learned potential PET-OMat, first guess at the structure, which DFT may not use (9 atoms): 12 s on 4 vCPUs (AMD EPYC).", "The learned potential PET-OMat, screening and relaxations of candidate slabs, 3 runs (at most 96 atoms): from 38 s (1 face) to 3.0 min (12 faces) on 16 vCPUs, summing to 4.4 min.", "r²SCAN relaxation in a fixed cell, 6 runs (spin-polarised, cell with vacuum): from 62 s (36 atoms, 49 k-points, 5 steps) to 3.8 min (72 atoms, 25 k-points, 6 steps) on 16 vCPUs (AMD EPYC), summing to 14 min.", "r²SCAN single point, 11 runs (spin-polarised): from 42 s (9 atoms, 2,100 k-points) to 5.6 min (72 atoms, 49 k-points, cell with vacuum) on 16 vCPUs (AMD EPYC), summing to 25 min.", "Together these used 12 vCPU-hours.", "These runs were for 6 cuts of its faces together."]}}